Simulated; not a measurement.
{"formula": "Mg2Si", "space_group": "Fm-3m", "property": "pair of antisites", "of": {"defect": "Mg and Si on each other's sites", "charge": 0}, "method": {"name": "r²SCAN supercell, relaxed in a fixed cell", "program": "dft", "known_error": "It wasn't checked against measurement; in seven tests a larger cell changed it by up to 0.34 eV, and may change it by more where the two atoms aren't neighbours or leave their sites."}, "notes": ["Two nearby atoms of unlike elements, from among Mg and Si, were exchanged in a supercell of 60 atoms that repeats every 11.9 Å, and all atoms were relaxed in the fixed cell.", "Only the neutral defect was calculated, though in a crystal with a gap a charged one may cost less."], "caution": "The crystal's structure or ground state is in some doubt; see the notes after the results.", "structure": {"cell": {"a": 6.338}, "sites": [["Mg", "8c", 0.25, 0.25, 0.25], ["Si", "4a", 0, 0, 0]], "relaxed_in": "r²SCAN", "starting_structure": "a measured one from the Crystallography Open Database"}, "values": {"energy_to_exchange_two_nearby_atoms_eV": 4.34}, "ground_state": {"method": "r²SCAN", "program": "dft", "energy_above_hull_meV_per_atom": 0, "magnetic_order": "none"}, "notes_on_the_results": {"notes": ["The pair is Mg–Si (2.74 Å), whose exchange takes 4.34 eV.", "The mean distance to the atoms that were nearest to each site goes from 2.74 to 2.60 Å with Si on Mg's site and from 2.74 to 2.81 Å with Mg on Si's site.", "The crystal's gap in r²SCAN is 0.44 eV, and the swap leaves 4.0 electrons in it, about 0.2 eV above the valence band (from 0.0 to 1.1 eV in this cell). In so small a cell, the swap's energy can lie 0.5 eV from a lone one's.", "A learned potential (PET-OMat) gave DFT its first guess, and found no other low minimum by pushing the atoms around this pair, leaving aside any in which it goes back.", "The remaining notes are on the crystal's structure and ground state.", "In r²SCAN, a gap as narrow as this crystal's is often half the real one, or less."]}, "run_times": {"this_property": ["The learned potential PET-OMat, relaxations of a supercell with an antisite pair (60 atoms, 1 defect position): 37 s on 16 vCPUs (AMD EPYC).", "r²SCAN relaxation in a fixed cell, 2 runs (60 atoms, 2×2×2 k-mesh): 94 s (4 steps) and 2.8 min (5 steps) on 16 vCPUs.", "r²SCAN single point, 3 runs (60 atoms): from 97 s (32 k-points) to 3.0 min (2×2×2 k-mesh, spin-polarised) on 16 vCPUs, summing to 7.7 min.", "r²SCAN single point, 2 runs (3 atoms): 2 s (160 k-points) and 3 s (640 k-points) on 4 vCPUs (Intel Xeon).", "Together these used 3.4 vCPU-hours.", "Its runs, timed or not, include those on the perfect crystal."]}}